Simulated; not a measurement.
{"formula": "Ag2PbO2", "space_group": "C2/c", "property": "electric field gradients and quadrupole couplings", "method": {"name": "r²SCAN", "program": "dft", "known_error": "In our tests on 74 crystals, 83 quadrupole couplings of various elements lay typically 10% from the measured ones, and within 25% four times in five, though small ones can be far off."}, "notes": ["The gradients are for atoms at rest. Vzz is the tensor's principal value of largest size. A coupling is the size of eQVzz/h, for the isotope's tabulated quadrupole moment Q (Stone, IAEA, INDC(NDS)-0833, 2021). A site's number counts its element's sites in the structure's order.", "Spin–orbit coupling is left out, which can move the gradients at and beside Pb. In our tests it moved some heavy elements' by next to nothing, and Bi's in Bi₂Se₃ by over half.", "We haven't compared a gradient at Pb with measurement, so the known error doesn't cover it.", "The remaining notes are on the crystal's structure and ground state.", "r²SCAN puts Cu's and Ag's filled d levels too high, so such a compound's gap is typically 0.8 to 1.5 eV too narrow, and can close."], "caution": "The crystal's structure or ground state is in some doubt; see the notes after the results.", "values": {"sites": {"Ag1": {"Vzz_1e21_V_per_m2": -19.4, "asymmetry": 0.24}, "Ag2": {"Vzz_1e21_V_per_m2": -20.2, "asymmetry": 0.16}, "Pb": {"Vzz_1e21_V_per_m2": -32.7, "asymmetry": 0.59}, "O": {"Vzz_1e21_V_per_m2": -3.83, "asymmetry": 0.64, "Vzz_axis": "at 72° to its shortest bond (to Ag)", "isotope": "17O", "quadrupole_coupling_size_MHz": 2.37, "highest_NQR_line_MHz": 0.666}}}, "structure": {"cell": {"a": 9.174, "b": 8.901, "c": 6.084, "beta": 134.66}, "sites": [["Ag", "4a", 0, 0, 0], ["Ag", "4c", 0.25, 0.25, 0], ["Pb", "4e", 0, 0.3811, 0.25], ["O", "8f", 0.1915, 0.4451, 0.1209]], "relaxed_in": "r²SCAN", "starting_structure": "a measured one from the Crystallography Open Database"}, "ground_state": {"method": "r²SCAN", "program": "dft", "energy_above_hull_meV_per_atom": 0, "magnetic_order": "none"}, "notes_on_the_results": {"notes": ["By Löwdin's projections, O's p orbital along the axis of Vzz holds 1.71 electrons, and the two across it 1.66 each on average. These counts move charge from anions to cations, so they compare only between sites with like neighbours, and to about 0.03 electron. In our tests an imbalance of under 0.2 electron followed the gradient poorly.", "The remaining notes are on the crystal's structure and ground state.", "Its cell's a ends 6% longer than in the measured structure from which it began, which is beyond the usual error."]}, "run_times": {"this_property": ["r²SCAN single point with electric field gradients (10 atoms, 6×6×6 k-mesh): 15 s on 4 vCPUs (AMD EPYC).", "r²SCAN single point (10 atoms, 6×6×6 k-mesh): 38 s on 4 vCPUs (AMD EPYC).", "Together these used 3.5 vCPU-minutes."]}}